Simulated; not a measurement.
{"property": "binding of a point defect to a dislocation", "host": "AlAs", "host_structure": "zinc-blende", "dislocation": "30° Shockley partial", "burgers_vector": "1/6⟨112⟩, 2.32 Å long", "line": "⟨110⟩", "glide_plane": "{111}", "core": "Al core", "form": "glide set, with its core atoms paired along the line", "defect": "Au in place of Al", "series": ["Substitutes for Al, and its vacancy, at the 30° Shockley partial (Al core) in AlAs, by defect", "Au in place of Al at the dislocations of AlAs, by dislocation"], "definition": "The defect's energy in the perfect crystal less that at its best place found at the core, each over the same cell without it, so that a positive value means attraction. The defect is defined by the atoms added and removed, and may take any shape. The main value has the Fermi level at the middle of each method's own gap, and on each side the charge that HSE06 makes stable there, among those found. The cores' own bands keep their filling.", "cell": "A periodic cell of 576 atoms, 16.1 Å long along the line, has two straight dislocations of opposite sign, joined by a ribbon of intrinsic stacking fault. Each lies 19 Å from the nearest other, and the cell was strained to cancel its mean stress, except along the line. The two cores are chemically unlike, and can carry opposite charges, which shifts each one's electrostatic potential. One dislocation takes the defect.", "method": "Plane-wave PAW DFT in our DFT code, at 0 K, with no vibrations or spin–orbit coupling. Every run has a cutoff of 330 eV (the middle of its fade, and below the program's default for many elements), with our DFT code's larger frozen core for As, and Gaussian smearing of 0.01 eV. r²SCAN relaxed the structures, at its own lattice. The values in HSE06 and a dielectric-dependent r²SCAN hybrid (12.1% exact exchange, which is 1/ε∞ in r²SCAN) are single points on those. Each supercell's energy follows our DFT code's search for lower electronic states, magnetic ones included. The reference is a perfect supercell of 576 atoms with the same length along the line. Forces are under 0.02 eV/Å, at the k-point (¼, ¼, ¼). Charged cells have Kumagai and Oba's correction, with r²SCAN's static permittivity (a mean of 10.3), and the two cells are aligned by the potential at the atoms farthest from the cores. A charge counts only where our own test finds its carriers bound to the defect, and not spread through the cell or along a core. A carrier that only a hybrid's own relaxation would trap is missed.", "search": "At the core the learned potential PET-MAD made 62 relaxations, from unlike sites and from random leaps. At each charge of the main search another learned potential relaxed 42 starts. DFT relaxed 31 structures: the lowest of those and some sites picked for their strain or bonding, and at other charges its own lowest and some with a bond opened, and some for their likeness to the crystal's best. The perfect crystal was searched likewise, with 7 in DFT.", "known_errors": "This kind of calculation missed its small check against measurements. In Si, r²SCAN binds neutral O 44% and neutral B 90% more strongly than measured, and neutral Au 53% more weakly, though measurements average over sites. A weaker check of sites, mostly against images of nitride alloys, passed with 9 of 10: in eight cases in GaN, AlN and diamond (four from one experiment) r²SCAN puts the solute on the observed side of the core, as its size alone would, and in GaN it picks the dislocation that gathers more Al, but not the one that gathers more Mg. Binding energies in other hosts, and the charge levels, are unchecked. In 15 repeats, a cell with 1.8 times the atoms changed r²SCAN's binding by 0.025 eV (3%) on average, and by up to 0.08 eV (20%) for a charged dopant in GaAs. In 5, a longer line changed it by 0.016 eV (1%) on average. In 29 random cases, two searches from different seeds, one twice as wide and neither with exchanges of atoms, gave main values within 0.05 eV in 25. For a vacancy and an interstitial in SiC they differed by 0.6 and 0.7 eV (19 and 66%). In 6 cases the energy at some charge differed by over 0.1 eV, so the other charges and the levels are less sure. On 67 bindings in 14 semiconductors, r²SCAN in VASP differed by 0.024 eV (2%) on average, and at most by 0.18 eV (43%), for Cu in InP. That leaves out five in which VASP ended in another spin state, and those in which it gave no value. In 58 tests of r²SCAN, PBEsol and RPBE on small cells, these settings gave forces within 0.5% of those at 600 eV with the default cores.", "charge": {"at_the_core": 0, "in_the_perfect_crystal": -1}, "binding_energy_eV": {"r²SCAN": 1.87, "HSE06": 1.94, "dielectric-dependent r²SCAN hybrid": 1.96}, "agreement": "All find attraction. They span 0.09 eV, or 5% of their mean size.", "by_charge": {"+3": {"r²SCAN at the core": "3 As + 1 Al at 2.45–2.68 Å, 1.0 μB, but not stable while the clean core is neutral, so the core itself may hold these carriers", "r²SCAN in the perfect crystal": "not calculated"}, "+2": {"r²SCAN at the core": "3 As + 1 Al at 2.46–2.68 Å, 0.0 μB", "r²SCAN in the perfect crystal": "4 As at 2.53 Å, 0.0 μB, and metastable, as freeing carriers to a band gains 0.20 eV"}, "+1": {"r²SCAN at the core": "3 As + 1 Al at 2.46–2.59 Å, 1.0 μB", "r²SCAN in the perfect crystal": "4 As at 2.54 Å, 3.0 μB", "binding_eV": {"r²SCAN": 2.66, "HSE06": 2.79}}, "0": {"r²SCAN at the core": "3 As + 1 Al at 2.46–2.58 Å, 0.0 μB", "r²SCAN in the perfect crystal": "4 As at 2.51–2.54 Å, 0.0 μB", "binding_eV": {"r²SCAN": 2.17, "HSE06": 2.26}}, "−1": {"r²SCAN at the core": "4 As at 2.52–2.60 Å, 1.0 μB, and metastable, as freeing carriers to a band gains 0.65 eV", "r²SCAN in the perfect crystal": "4 As at 2.52–2.53 Å, 1.0 μB"}, "−2": {"r²SCAN at the core": "4 As at 2.51–2.62 Å, 0.0 μB, but not stable while the clean core is neutral, so the core itself may hold these carriers", "r²SCAN in the perfect crystal": "4 As at 2.52–2.53 Å, 0.0 μB"}}, "charge_levels": {"about": "Transitions between the charges that count, in eV above the perfect crystal's valence edge, so with no shallow, hydrogen-like ones. HSE06 has only the charges that r²SCAN makes stable, or nearly so, in or near its gap, at the core or in the crystal. The core's are given only within the window in which the clean core stays neutral, as judged by the clean array's bands and by opening a bond to trap two carriers.", "r²SCAN": {"crystal's_gap": 1.81, "in_the_perfect_crystal": {"+1/0": 0.22, "0/−1": 0.6, "−1/−2": 1.09}, "window": [0.69, 1.4], "at_the_core": {"+2/0": 0.73}, "binding_eV_with_the_Fermi_level_at_the_window's_ends": [2.15, 1.06]}, "HSE06": {"crystal's_gap": 2.09, "in_the_perfect_crystal": {"+1/0": 0.33, "0/−1": 0.72, "−1/−2": 1.21}, "window": [0.86, 1.83], "at_the_core": {"+2/0": 0.93}, "binding_eV_with_the_Fermi_level_at_the_window's_ends": [2.26, 0.53]}}, "by_place": {"about": "r²SCAN's binding at each unlike place that it relaxed, with the charge 0 there and in the perfect crystal. It leaves out 2 where the defect didn't hold that charge or the other dislocation changed, which may be lower.", "columns": ["x from the core's middle (Å)", "y", "the clean site's volume (% over the crystal's)", "nearest atoms", "binding (eV)"], "rows": [[0.1, 0.6, 1.9, "3 As + 1 Al at 2.46–2.58 Å", 2.17], [0.2, 0.6, 0.9, "3 As + 1 Al at 2.45–2.58 Å", 2.13], [-0.6, 3.1, -4.9, "4 As + 2 Al at 2.50–3.00 Å", 0.85], [-1.7, -3.1, 2.2, "4 As at 2.50–2.65 Å", 0.75], [1.9, -2.9, 4.5, "4 As at 2.52–2.59 Å", 0.73], [-1.7, -3.0, 2.2, "4 As at 2.51–2.57 Å", 0.68]]}, "structures_in_r²SCAN": {"about": "Of the main states. Atoms are given in Å from the guest, with z along the line, and at the core y normal to {111}. The crystal's nearest neighbours are 2.46 Å apart. A Löwdin charge depends on its basis, and suits only a comparison of the two places.", "clean_core": {"period_ang": 8.03, "in_8.03_ang_of_line": {"rings_of_3_4_5_or_7_atoms": {"5": 3}, "atoms_without_their_four_usual_neighbours": {"Al bonded to 1 Al and 3 As": 2}}, "shortest_and_longest_bonds_ang": {"Al–As": [2.41, 2.56], "Al–Al": [2.59, 2.59]}, "least_and_greatest_bond_angle_deg": [87, 128]}, "at_the_core": {"ang_from_the_core's_middle": 0.6, "side": "the extra half-plane's (compressed)", "clean_site's_Voronoi_volume_percent_over_the_crystal's": 1.9, "clean_site's_neighbours": {"Al": 1, "As": 3}, "electron's_potential_energy_at_the_clean_site_over_the_far_atoms'_eV": 0.93, "nearest_atoms": "3 As + 1 Al at 2.46–2.58 Å", "ang_off_its_site": 0.05, "host_atoms_that_moved_over_0.3_bonds": 0, "Lowdin_charge_e": 0.64, "moment_added_to_the_cell_muB": 0.0, "atoms": ["Au 0.00 0.00 0.00", "As -2.16 -1.17 -0.09", "As 0.09 2.45 -0.52", "Al -0.14 0.03 2.56", "As 2.01 -1.08 -1.21", "Al 3.23 -0.27 0.78", "As 2.03 -1.06 2.81", "Al -1.13 3.21 1.41", "Al -3.36 -0.28 1.80", "Al -3.10 -0.25 -2.24", "Al -1.81 -3.57 0.09", "Al 2.37 3.14 -0.80", "As 0.01 2.33 3.36", "Al -1.06 3.06 -2.56", "Al 1.84 -3.49 -1.50", "As 3.46 2.19 1.15", "As -3.37 2.20 1.59", "As -2.02 -1.05 3.74"]}, "in_the_perfect_crystal": {"nearest_atoms": "4 As at 2.52–2.53 Å", "ang_off_its_site": 0.02, "host_atoms_that_moved_over_0.3_bonds": 0, "Lowdin_charge_e": 0.66, "moment_added_to_the_cell_muB": 1.0, "guest's_Hirshfeld_moment_muB": 0.23, "charge_correction_eV": 0.08, "atoms": ["Au 0.00 0.00 0.00", "As 0.10 2.52 -0.01", "As -2.34 -0.94 -0.01", "As 1.16 -0.82 2.10", "As 1.15 -0.82 -2.10", "Al -3.43 -0.05 1.98", "Al -1.10 3.25 1.98", "Al -3.44 -0.05 -1.99", "Al -1.10 3.26 -1.99", "Al 3.44 -0.01 -2.02", "Al 3.45 -0.01 2.02", "Al 1.15 -3.25 -2.02", "Al 1.16 -3.25 2.02", "Al 0.03 -0.02 4.05", "Al 0.02 -0.02 -4.07", "Al 2.36 3.32 0.00", "Al -2.34 -3.34 0.00"]}}, "run_times": ["r²SCAN relaxation of the host alone in the dipole's cell, with a search for lower electronic states, in our DFT code (576 atoms): 28 s on one H100.", "a search of a defect's sites and shapes, with the learned potential PET-MAD, 2 runs (576 atoms): 135 to 157 s each on 16 vCPUs (Intel Xeon).", "r²SCAN relaxation of the defect in the dipole's cell, with a search for lower electronic states, in our DFT code, 31 runs (576 atoms): 36 to 230 s each on one H100.", "relaxations with a learned potential, and not DFT, 11 runs (576 atoms): 3 to 13 s each on one shared H100.", "r²SCAN relaxation of the host after the guest has left, in the dipole's cell, with a search for lower electronic states, in our DFT code, 3 runs (576 atoms): 40 to 49 s each on one H100.", "HSE06 single point of the defect in the dipole's cell, with a search for lower electronic states, in our DFT code, 5 runs (576 atoms): 56 to 59 s each on one H100.", "HSE06 single point of the host alone in the dipole's cell, with a search for lower electronic states, in our DFT code (576 atoms): 48 s on one H100.", "r²SCAN relaxation of carriers that the clean core traps, in the dipole's cell, with a search for lower electronic states, in our DFT code, 2 runs (576 atoms): 27 to 141 s each on one H100.", "HSE06 single point of carriers that the clean core traps, in the dipole's cell, with a search for lower electronic states, in our DFT code (576 atoms): 49 s on one H100.", "dielectric-dependent r²SCAN hybrid single point of the defect in the dipole's cell, with a search for lower electronic states, in our DFT code (576 atoms): 76 s on one H100.", "dielectric-dependent r²SCAN hybrid single point of the host alone in the dipole's cell, with a search for lower electronic states, in our DFT code (576 atoms): 67 s on one H100.", "r²SCAN relaxation of the host alone in the perfect supercell, with a search for lower electronic states, in our DFT code (576 atoms): 24 s on one H100.", "r²SCAN relaxation of the defect in the perfect supercell, with a search for lower electronic states, in our DFT code, 7 runs (576 atoms): 35 to 195 s each on one H100.", "HSE06 single point of the defect in the perfect supercell, with a search for lower electronic states, in our DFT code, 5 runs (576 atoms): 56 to 486 s each on one H100.", "HSE06 single point of the host alone in the perfect supercell, with a search for lower electronic states, in our DFT code (576 atoms): 50 s on one H100.", "dielectric-dependent r²SCAN hybrid single point of the defect in the perfect supercell, with a search for lower electronic states, in our DFT code (576 atoms): 97 s on one H100.", "dielectric-dependent r²SCAN hybrid single point of the host alone in the perfect supercell, with a search for lower electronic states, in our DFT code (576 atoms): 72 s on one H100."]}